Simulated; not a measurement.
{"formula": "Ca2MgRuO6", "space_group": "C2/m", "property": "orbital make-up of the electronic states", "method": {"name": "r²SCAN, with Löwdin's projections of the states", "program": "our DFT code", "known_error": "In our tests on 61 crystals, our DFT code and VASP agreed within 0.05 eV on a centre and 1 point on a share nine times in ten, but another choice of orbitals often changes a share by 10 to 60% of itself, and typically moves a centre by 0.1 eV, or by 0.3 for an early metal's d and 0.7 for a metal's p."}, "notes": ["Our DFT code projects the states on free atoms' orbitals, made orthogonal by Löwdin's method, and our own script averages over energy, so counts and shares are approximate.", "A shell's centre is the mean energy of the middle 80% of its filled states, over all its element's atoms, and its marks are the means around their 10% and 90% points. Its count includes its share of the bonds, so a formally empty shell has one too.", "What a shell has below the lowest energy that is counted, as in the 2s bands of N, O and F, is left out, so its count can be short.", "Energies are from the Fermi level, and states are counted down to −12 eV. A shell may have gaps between its marks, so its centre is a mean and needn't be a level. Weight in a distant band can pull a mark far out, and the centre too.", "Densities of states are of both spins, and are converged to about 5%, except beside narrow peaks and in dips. Those at the Fermi level are averaged over about 0.1 eV, so beside a steep edge they take in its tail.", "The rest of the states lies in shells that aren't named, such as most elements' outer s, or in no orbital, as between the atoms. Most metals' empty p shells aren't projected on, so their neighbours' counts and shares take in part of that weight.", "The empty d shell of Ca is projected on for the shares, and not for the counts.", "The d shell of Ca is wide enough to take in part of the neighbours' states, so its weight at the Fermi level can be too high.", "The remaining notes are on the crystal's structure and ground state.", "Without a U, r²SCAN can turn an insulating oxide or halide with moments into a metal.", "r²SCAN can give a metal moments that are too large, or that the real one lacks, and can choose the wrong order."], "caution": "The crystal's structure or ground state is in some doubt; see the notes after the results.", "structure": {"cell": {"a": 9.355, "b": 5.443, "c": 5.477, "beta": 125.27}, "sites": [["Ca", "4i", 0.2494, 0, 0.7339], ["Mg", "2a", 0, 0, 0], ["Ru", "2d", 0, 0.5, 0.5], ["O", "4i", 0.2604, 0, 0.1675], ["O", "8j", 0.0511, 0.2552, 0.3108]], "relaxed_in": "r²SCAN", "starting_structure": "a calculated one from the Alexandria database"}, "values": {"filled_shells": {"Ru 4d": {"electrons_per_atom": 5.4, "centre_eV": -5.04, "lower_mark_eV": -6.3, "upper_mark_eV": -0.7}, "O 2p": {"electrons_per_atom": 5.1, "centre_eV": -2.81, "lower_mark_eV": -5.6, "upper_mark_eV": -1.1}}, "states_at_the_fermi_level_per_eV_per_atom": 0.42, "mean_states_per_eV_per_atom_in_ranges_from_the_fermi_level": {"−1.5 to 0 eV": 0.56, "−0.3 to 0 eV": 0.35, "0 to 0.3 eV": 0.3, "0 to 1.5 eV": 0.26}, "shares_at_the_fermi_level_percent": {"O 2p": 57, "Ru 4d": 37, "Ca 3d": 3, "the rest": 3}, "states_at_the_fermi_level_per_eV_per_atom_of_its_element": {"Ca 3d": 0.06, "Ru 4d": 1.55, "O 2p": 0.4}}, "ground_state": {"method": "r²SCAN", "program": "our DFT code", "energy_above_hull_meV_per_atom": 19, "magnetic_order": "ferromagnetic"}, "notes_on_the_results": {"notes": ["Within 1.5 eV of the Fermi level the density of states, per eV and atom and averaged over about 0.1 eV, is highest (1.39) at −1.30 eV. It stays above half of that from −2.58 to −1.07 eV, which reaches beyond those 1.5 eV. Within 1.5 eV of the Fermi level it is lowest (0.010) at +0.55 eV.", "The remaining notes are on the crystal's structure and ground state.", "The crystal lies 19 meV per atom above another structure of this formula, one from Alexandria in space group P2_1/c.", "The ground state leaves out spin–orbit coupling, which is strong on Ru, and can change or remove the moments, and with them the order and any gap."]}, "run_times": {"this_property": ["Our DFT code, r²SCAN single point with density of states, 2 runs (10 atoms, 9×9×9 k-mesh, 17×17×17 k-mesh for the density of states, spin-polarised): 89 to 93 s each on 16 vCPUs (AMD EPYC).", "Of these, the runs added for the analysis of the shells (methods run: r²SCAN) used 24 vCPU-minutes.", "Of these, the runs added for the analysis of the Fermi level (methods run: r²SCAN) used 25 vCPU-minutes.", "A calculation may also rest on runs that weren't added for it."]}}